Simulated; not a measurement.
{"formula": "ScCu5In7", "space_group": "Imm2", "property": "relaxed structure and formation energy", "method": {"name": "r²SCAN", "program": "dft", "known_error": "On alloys and other crystals with few anions or none in our tests, it missed measured formation enthalpies by 0.05 eV per atom and volumes by 1.5% on average. Its competing phases and elements may have used any of our builds. Put on one zero, their energies agreed within 0.13 meV per atom in nine of ten, but about one magnetic run in fifty ended in another state."}, "notes": ["The hull is built from a list of measured and predicted phases of these elements, in the same method. Most of those were relaxed by a learned potential and then loosely by DFT, which in a few left the potential's cell as it was.", "In our tests the cohesive energies of 22 transition metals missed by 0.4 eV per atom on average, and a compound carries its elements' errors in proportion.", "The states at the Fermi level are averaged over about 0.1 eV.", "A label such as Cu1 counts that element's sites, in the structure's order.", "The formation energy is relative to hcp Sc (ferromagnetic in r²SCAN, unlike the real metal; the moments lower that metal by about 40 meV per Sc atom), fcc Cu and tetragonal In.", "Our list of phases has no other structure of this formula, so none was compared."], "values": {"formation_energy_eV_per_atom": -0.087, "energy_above_hull_meV_per_atom": 92, "cohesive_energy_eV_per_atom": 3.19, "band_gap_eV": 0.0, "states_at_fermi_level_per_eV_per_atom": 0.26, "unenhanced_sommerfeld_coefficient_mJ_per_K2_per_mol_of_atoms": 0.6, "density_g_per_cm3": 8.17, "volume_Å3_per_atom": 18.23, "magnetic_order": "none", "dimensions_of_bonding": 3, "is_polar": true, "nearest_neighbours_Å": {"Cu–In": 2.66, "Cu–Cu": 2.68, "Sc–In": 3.07}, "neighbours": {"Sc": "10 In at 3.07 to 3.51 Å and 10 Cu (4 at 3.51, 2 at 3.58 and 4 at 3.60 Å)", "Cu1": "4 Cu at 2.68 Å, 6 In (2 at 2.72, 2 at 2.73 and 2 at 2.87 Å) and 2 Sc at 3.58 Å [distorted icosahedron]", "Cu2": "7 In at 2.66 to 2.90 Å, 3 Cu (2 at 2.68 and 1 at 2.84 Å) and 2 Sc at 3.51 and 3.60 Å [distorted icosahedron]", "In1": "4 Cu at 2.90 Å, 9 In at 2.94 to 3.53 Å and 1 Sc at 3.20 Å", "In2": "6 Cu (4 at 2.75 and 2 at 2.87 Å), 7 In (1 at 2.97, 2 at 3.41 and 4 at 3.48 Å) and 1 Sc at 3.10 Å", "In3": "4 Cu at 2.72 Å, 6 In (2 at 2.87, 2 at 2.94 and 2 at 3.01 Å) and 2 Sc at 3.51 Å [distorted icosahedron]", "In4": "5 Cu (2 at 2.66, 1 at 2.72 and 2 at 2.88 Å), 6 In at 2.87 to 3.41 Å and 2 Sc at 3.23 Å", "In5": "5 Cu (2 at 2.71, 1 at 2.73 and 2 at 2.88 Å), 8 In at 3.01 to 3.53 Å and 1 Sc at 3.07 Å"}, "lowest_mixture_of_other_formulas": [{"formula": "CuIn2", "space_group": "Fm-3m", "share_of_atoms": 0.6, "formation_energy_eV_per_atom": -0.078, "structure_is_by_analogy": true}, {"formula": "ScCu4In", "space_group": "F-43m", "share_of_atoms": 0.277, "formation_energy_eV_per_atom": -0.3, "structure_is_from": "the Materials Project"}, {"formula": "ScIn3", "space_group": "Pm-3m", "share_of_atoms": 0.123, "formation_energy_eV_per_atom": -0.396, "structure_is_from": "the Materials Project"}], "energy_above_that_mixture_meV_per_atom": 92}, "structure": {"cell": {"a": 5.513, "b": 9.285, "c": 9.261}, "sites": [["Sc", "2a", 0, 0, 0], ["Cu", "2b", 0, 0.5, 0.253], ["Cu", "8e", 0.2428, 0.2449, 0.7496], ["In", "2a", 0, 0, 0.3451], ["In", "2a", 0, 0, 0.6657], ["In", "2b", 0, 0.5, 0.7353], ["In", "4d", 0, 0.3193, 0.4841], ["In", "4d", 0, 0.3302, 0.0118]], "relaxed_in": "r²SCAN", "before_relaxation": {"source": "a guess, made by putting other elements into a known structure and scaling its cell", "space_group": "Imm2", "cell": {"a": 5.522, "b": 9.249, "c": 9.295}, "sites": [["Sc", "2a", 0, 0, 0], ["Cu", "2b", 0, 0.5, 0.2763], ["Cu", "8e", 0.2474, 0.2442, 0.7494], ["In", "2a", 0, 0, 0.3432], ["In", "2a", 0, 0, 0.6669], ["In", "2b", 0, 0.5, 0.7264], ["In", "4d", 0, 0.299, 0.4893], ["In", "4d", 0, 0.3403, 0.0127]]}}, "notes_on_the_results": {"notes": ["DFT reaches this structure both by itself and after a learned potential has taken the relaxation's first steps. No distortion of lower symmetry was looked for, except any that an order of spins or orbitals brings, so the crystal may be unstable against one.", "No lower state came from starting with parallel or opposed spins."]}, "run_times": {"relaxation_and_ground_state": ["The learned potential PET-MAD, first guess at the structure, which DFT may not use (13 atoms): 10 s on 4 vCPUs (AMD EPYC).", "r²SCAN single point, 4 runs (13 atoms): from 17 s (45 k-points, spin-polarised) to 30 s (160 k-points, light settings) on 4 vCPUs, summing to 86 s.", "r²SCAN single point, 7 runs: from 12 s (13 atoms, 160 k-points, spin-polarised, light settings) to 41 s (26 atoms, 96 k-points, spin-polarised, light settings) on 16 vCPUs (AMD EPYC), summing to 2.7 min.", "r²SCAN relaxation, 2 runs (13 atoms, 5 steps): 10 s (75 k-points) and 18 s (160 k-points) on 16 vCPUs (AMD EPYC).", "r²SCAN single point with band energies (13 atoms, 180 k-points, bands at 145 k-points): 14 s on 16 vCPUs (AMD EPYC).", "Together these used 61 vCPU-minutes."]}}